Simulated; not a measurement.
{"series": "Capture at the (+3/+2) level of S_O in α-quartz SiO₂, alone and with a neighbouring defect", "what_changes": "the neighbour", "about": "These values are gathered from the members' own records, and the series may have further members that aren't given here. A pair of members is compared in the methods that have both. The methods disagree on it if two put it in opposite orders, each by more than any stated margin, and it's otherwise too close to tell if one is within that margin. Signs are counted likewise. A percentage is null where the mean size is within the margin. Agreement between methods doesn't show that they're right.", "quantities": [{"quantity": "the level above the valence band, in eV", "methods_and_checks": ["DFT, in supercells of 120 to 224 sites, with the screened hybrid HSE06, r²SCAN with 1/ε∞ of exact exchange (DD-r²SCAN), the middle-range hybrid HISS and plain r²SCAN. Each has its own band edges and its own curves, along the line between the two charges' minima. A small v is a vacancy. HSE06's levels passed their lab check, missing 55 measured ones, mostly in Si, Ge and GaN, by 0.13 eV on average (10% of the gap), while HISS's and r²SCAN's failed it. HSE06's differences within a host missed by 0.14 eV, nearly their own mean size, its only three in oxides were about 0.4 eV too shallow, and no gate oxide or silicon nitride was checked."], "members": [{"member": "B_Si–S_O", "note": "Its own record has further notes. In B_Si–S_O(+3), S has left its site. In B_Si–S_O(+3), B has left its site. In B_Si–S_O(+2), S has left its site. In B_Si–S_O(+2), B has left its site. It's outside the gap in r²SCAN. The search for starts, in HSE06 or r²SCAN, met a state well under its own lowest B_Si–S_O(+3), at this charge or another, in which the host had rearranged further or another defect had formed. That state wasn't taken as a start.", "HSE06": 0.39, "DD-r²SCAN": 1.86, "HISS": 0.99, "r²SCAN": -0.57}, {"member": "C_O–S_O", "note": "Its own record has further notes. In C_O–S_O(+3), S has left its site. In C_O–S_O(+2), S has left its site. It's outside the gap in r²SCAN. The search for starts, in HSE06 or r²SCAN, met a state well under its own lowest C_O–S_O(+3), at this charge or another, in which the host had rearranged further or another defect had formed. That state wasn't taken as a start. The search for starts, in HSE06 or r²SCAN, met a state well under its own lowest C_O–S_O(+2), at this charge or another, in which the host had rearranged further or another defect had formed. That state wasn't taken as a start.", "HSE06": 0.19, "DD-r²SCAN": 1.91, "HISS": 0.82, "r²SCAN": -0.57}, {"member": "N_O–S_O", "note": "Its own record has further notes. In N_O–S_O(+3), S has left its site. In N_O–S_O(+2), S has left its site. It's outside the gap in r²SCAN. The search for starts, in HSE06 or r²SCAN, met a state well under its own lowest N_O–S_O(+2), at this charge or another, in which the host had rearranged further or another defect had formed. That state wasn't taken as a start.", "HSE06": 0.17, "HISS": 0.86, "r²SCAN": -0.61}, {"member": "Mg_Si–S_O", "note": "Its own record has further notes. In Mg_Si–S_O(+3), Mg has left its site. In Mg_Si–S_O(+2), Mg has left its site. In Mg_Si–S_O(+2), S has left its site. It's outside the gap in r²SCAN. The search for starts, in HSE06 or r²SCAN, met a state well under its own lowest Mg_Si–S_O(+3), at this charge or another, in which the host had rearranged further or another defect had formed. That state wasn't taken as a start.", "HSE06": 0.73, "HISS": 1.4, "r²SCAN": -0.09}, {"member": "Al_Si–S_O", "note": "Its own record has further notes. In Al_Si–S_O(+3), Al has left its site. In Al_Si–S_O(+3), S has left its site. In Al_Si–S_O(+2), Al has left its site. It's outside the gap in r²SCAN.", "HSE06": 0.49, "DD-r²SCAN": 2.06, "HISS": 1.13}, {"member": "Ga_Si–S_O", "note": "Its own record has further notes. In Ga_Si–S_O(+3), S has left its site. In Ga_Si–S_O(+3), Ga has left its site. In Ga_Si–S_O(+2), S has left its site. In Ga_Si–S_O(+2), Ga has left its site. It's outside the gap in r²SCAN.", "HSE06": 0.67, "HISS": 1.24, "r²SCAN": -0.3}, {"member": "Ge_Si–S_O", "note": "+2 is never the stable charge. Its own record has further notes. In Ge_Si–S_O(+3), Ge has left its site. In Ge_Si–S_O(+3), S has left its site. In Ge_Si–S_O(+2), Ge has left its site. In Ge_Si–S_O(+2), S has left its site. Its +3 is a form that was reached from a neighbouring charge, 0.31 eV (4% of the gap) under the search's, and other members may have such a form uncounted. The search for starts, in HSE06 or r²SCAN, met a state well under its own lowest Ge_Si–S_O(+2), at this charge or another, in which the host had rearranged further or another defect had formed. That state wasn't taken as a start.", "HSE06": 0.94, "DD-r²SCAN": 2.61, "HISS": 1.58}]}, {"quantity": "the mean of the two charges' relaxation energies, in eV", "methods_and_checks": ["DFT, in supercells of 120 to 224 sites, with the screened hybrid HSE06, r²SCAN with 1/ε∞ of exact exchange (DD-r²SCAN), the middle-range hybrid HISS and plain r²SCAN. Each has its own band edges and its own curves, along the line between the two charges' minima. A small v is a vacancy. These missed their lab check: 20 in HSE06, mostly in GaN, were too large by 0.17 eV on average (53% of their mean), as an offset and not a factor, though changes within a host were good to 28%."], "members": [{"member": "B_Si–S_O", "note": "Its own record has further notes. In B_Si–S_O(+3), S has left its site. In B_Si–S_O(+3), B has left its site. In B_Si–S_O(+2), S has left its site. In B_Si–S_O(+2), B has left its site. r²SCAN's rests on an extended curve.", "HSE06": 2.91, "DD-r²SCAN": 3.38, "HISS": 3.29}, {"member": "C_O–S_O", "note": "Its own record has further notes. In C_O–S_O(+3), S has left its site. In C_O–S_O(+2), S has left its site. r²SCAN's rests on an extended curve.", "HSE06": 1.65, "DD-r²SCAN": 1.79, "HISS": 1.77, "r²SCAN": 1.52}, {"member": "N_O–S_O", "note": "Its own record has further notes. In N_O–S_O(+3), S has left its site. In N_O–S_O(+2), S has left its site. HSE06's and r²SCAN's rest on an extended curve.", "HSE06": 1.83, "DD-r²SCAN": 1.96, "HISS": 1.95, "r²SCAN": 1.69}, {"member": "Mg_Si–S_O", "note": "Its own record has further notes. In Mg_Si–S_O(+3), Mg has left its site. In Mg_Si–S_O(+2), Mg has left its site. In Mg_Si–S_O(+2), S has left its site. r²SCAN's rests on an extended curve.", "HSE06": 2.25, "DD-r²SCAN": 2.4, "HISS": 2.39}, {"member": "Al_Si–S_O", "note": "Its own record has further notes. In Al_Si–S_O(+3), Al has left its site. In Al_Si–S_O(+3), S has left its site. In Al_Si–S_O(+2), Al has left its site.", "HSE06": 3.11, "DD-r²SCAN": 3.66, "HISS": 3.56}, {"member": "Ga_Si–S_O", "note": "Its own record has further notes. In Ga_Si–S_O(+3), S has left its site. In Ga_Si–S_O(+3), Ga has left its site. In Ga_Si–S_O(+2), S has left its site. In Ga_Si–S_O(+2), Ga has left its site.", "HSE06": 2.7, "HISS": 3.14, "r²SCAN": 2.3}, {"member": "Ge_Si–S_O", "note": "+2 is never the stable charge. Its own record has further notes. In Ge_Si–S_O(+3), Ge has left its site. In Ge_Si–S_O(+3), S has left its site. In Ge_Si–S_O(+2), Ge has left its site. In Ge_Si–S_O(+2), S has left its site. Its +3 is a form that was reached from a neighbouring charge, 0.31 eV (4% of the gap) under the search's, and other members may have such a form uncounted. HSE06's, HISS's and r²SCAN's rest on an extended curve."}]}, {"quantity": "the classical barrier to capturing an electron, in eV, where the level is in the gap and the curves give one under 2.5", "methods_and_checks": ["DFT, in supercells of 120 to 224 sites, with the screened hybrid HSE06, r²SCAN with 1/ε∞ of exact exchange (DD-r²SCAN), the middle-range hybrid HISS and plain r²SCAN. Each has its own band edges and its own curves, along the line between the two charges' minima. A small v is a vacancy. These missed their lab check: half of 16 in HSE06 were 0.12 to 2.3 eV where the measured activation energy is under 0.09, so a high one doesn't show that the real capture is slow."], "members": [{"member": "B_Si–S_O", "note": "Its own record has further notes. In B_Si–S_O(+3), S has left its site. In B_Si–S_O(+3), B has left its site. In B_Si–S_O(+2), S has left its site. In B_Si–S_O(+2), B has left its site. HSE06's and HISS's rest on an extended curve."}, {"member": "C_O–S_O", "note": "Its own record has further notes. In C_O–S_O(+3), S has left its site. In C_O–S_O(+2), S has left its site. HSE06's is over 2.5."}, {"member": "N_O–S_O", "note": "Its own record has further notes. In N_O–S_O(+3), S has left its site. In N_O–S_O(+2), S has left its site. HSE06's is not found, as the level stops moving."}, {"member": "Mg_Si–S_O", "note": "Its own record has further notes. In Mg_Si–S_O(+3), Mg has left its site. In Mg_Si–S_O(+2), Mg has left its site. In Mg_Si–S_O(+2), S has left its site. HSE06's is over 2.5."}, {"member": "Al_Si–S_O", "note": "Its own record has further notes. In Al_Si–S_O(+3), Al has left its site. In Al_Si–S_O(+3), S has left its site. In Al_Si–S_O(+2), Al has left its site. HSE06's, DD-r²SCAN's and HISS's rest on an extended curve."}, {"member": "Ga_Si–S_O", "note": "Its own record has further notes. In Ga_Si–S_O(+3), S has left its site. In Ga_Si–S_O(+3), Ga has left its site. In Ga_Si–S_O(+2), S has left its site. In Ga_Si–S_O(+2), Ga has left its site. HSE06's is over 2.5."}, {"member": "Ge_Si–S_O", "note": "+2 is never the stable charge. Its own record has further notes. In Ge_Si–S_O(+3), Ge has left its site. In Ge_Si–S_O(+3), S has left its site. In Ge_Si–S_O(+2), Ge has left its site. In Ge_Si–S_O(+2), S has left its site. Its +3 is a form that was reached from a neighbouring charge, 0.31 eV (4% of the gap) under the search's, and other members may have such a form uncounted. HSE06's is over 2.5."}]}, {"quantity": "the classical barrier to capturing a hole, in eV, where the level is in the gap and the curves give one under 2.5", "methods_and_checks": ["DFT, in supercells of 120 to 224 sites, with the screened hybrid HSE06, r²SCAN with 1/ε∞ of exact exchange (DD-r²SCAN), the middle-range hybrid HISS and plain r²SCAN. Each has its own band edges and its own curves, along the line between the two charges' minima. A small v is a vacancy. These missed their lab check: half of 16 in HSE06 were 0.12 to 2.3 eV where the measured activation energy is under 0.09, so a high one doesn't show that the real capture is slow."], "members": [{"member": "B_Si–S_O", "note": "Its own record has further notes. In B_Si–S_O(+3), S has left its site. In B_Si–S_O(+3), B has left its site. In B_Si–S_O(+2), S has left its site. In B_Si–S_O(+2), B has left its site."}, {"member": "C_O–S_O", "note": "Its own record has further notes. In C_O–S_O(+3), S has left its site. In C_O–S_O(+2), S has left its site.", "DD-r²SCAN": 0.0}, {"member": "N_O–S_O", "note": "Its own record has further notes. In N_O–S_O(+3), S has left its site. In N_O–S_O(+2), S has left its site.", "DD-r²SCAN": 0.02}, {"member": "Mg_Si–S_O", "note": "Its own record has further notes. In Mg_Si–S_O(+3), Mg has left its site. In Mg_Si–S_O(+2), Mg has left its site. In Mg_Si–S_O(+2), S has left its site.", "DD-r²SCAN": 0.0}, {"member": "Al_Si–S_O", "note": "Its own record has further notes. In Al_Si–S_O(+3), Al has left its site. In Al_Si–S_O(+3), S has left its site. In Al_Si–S_O(+2), Al has left its site."}, {"member": "Ga_Si–S_O", "note": "Its own record has further notes. In Ga_Si–S_O(+3), S has left its site. In Ga_Si–S_O(+3), Ga has left its site. In Ga_Si–S_O(+2), S has left its site. In Ga_Si–S_O(+2), Ga has left its site."}, {"member": "Ge_Si–S_O", "note": "+2 is never the stable charge. Its own record has further notes. In Ge_Si–S_O(+3), Ge has left its site. In Ge_Si–S_O(+3), S has left its site. In Ge_Si–S_O(+2), Ge has left its site. In Ge_Si–S_O(+2), S has left its site. Its +3 is a form that was reached from a neighbouring charge, 0.31 eV (4% of the gap) under the search's, and other members may have such a form uncounted."}]}]}